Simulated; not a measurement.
{"formula": "K4CaU3O12", "space_group": "Im-3m", "property": "refractive index and optical absorption", "method": {"name": "r²SCAN with spin–orbit coupling, by independent particles, with the shift that would give HSE06's gap without the coupling, and without excitons, local fields or phonons", "program": "dft", "known_error": "In our tests it missed 15 measured gaps of compounds of Tl, Pb or Bi by 0.4 eV on average, mostly too low, and eight refractive indices were 4% too high."}, "notes": ["Each transition is smeared by 0.1 eV, which limits how well an onset is placed.", "The remaining notes are on the crystal's structure and ground state.", "Where empty 5f levels set the gap, that in r²SCAN can be far narrower than a hybrid functional's, and we haven't tested it against measurement.", "With spin–orbit coupling a gap in r²SCAN is usually too narrow, so it needn't be nearer the real one than the gap without."], "caution": "Some of these results are doubtful; see the notes after them.", "values": {"refractive_index_at_long_wavelengths": 1.95, "electronic_permittivity": 3.8, "refractive_index_at_589_nm": 2.0, "abbe_number": 23, "onset_of_direct_absorption_at_1_per_μm_eV": 3.62, "onset_above_band_gap_eV": 0.18, "onset_of_direct_absorption_at_10_per_μm_eV": 4.33, "direct_absorption_at_589_nm_per_μm": 0, "efficiency_of_an_ideal_solar_cell_0.5_μm_thick_by_direct_absorption_percent": 0.9}, "structure": {"cell": {"a": 8.602}, "sites": [["K", "8c", 0.25, 0.25, 0.25], ["Ca", "2a", 0, 0, 0], ["U", "6b", 0, 0.5, 0.5], ["O", "12d", 0.25, 0, 0.5], ["O", "12e", 0.2734, 0, 0]], "relaxed_in": "r²SCAN", "starting_structure": "a measured one from the Crystallography Open Database"}, "ground_state": {"method": "r²SCAN", "program": "dft", "energy_above_hull_meV_per_atom": 0, "magnetic_order": "none"}, "notes_on_the_results": {"notes": ["Every transition is moved up by 1.57 eV, which without the coupling would make the least direct gap 4.04 eV, as in HSE06. The coupling narrows r²SCAN's least direct gap by 0.60 eV, to 1.87 eV, which the shift makes 3.44 eV. It narrows r²SCAN's band gap by 0.60 eV, and the same change turns the 4.04 eV in HSE06 into 3.44 eV.", "Up to 10 eV, the mean ε₂, smoothed, has peaks of 3.0 at 6.0 eV, 3.0 at 6.6 eV, 3.0 at 8.1 eV and 4.1 at 9.5 eV.", "Without the coupling, by the same functional and shift, absorption would reach 1 per μm at 4.22 eV, which is 0.18 eV above its band gap of 4.04 eV; the index at 589 nm would be 2.01; the Abbe number would be 23.9; a film's efficiency would be 0.0%.", "With an empty 5f shell, the real absorption can begin far under HSE06's gap. UO₃'s begins about 1 eV under it (Wei et al., Chem. Sci. 16, 6744, 2025), and uranyl salts absorb from 2.5 eV (Skrodzki et al., Sci. Rep. 8, 11629, 2018), though our HSE06 gives UO₂F₂ a gap of 5.0 eV. r²SCAN misplaces the f levels of uranium, so the transitions from or to them are unreliable.", "HSE06's own gap with the coupling is 3.26 eV, where this spectrum takes 3.44."]}, "run_times": {"this_property": ["HSE06 single point with band energies (20 atoms, 3×3×3 k-mesh, bands at 3 k-points): 62 s on 16 vCPUs (AMD EPYC).", "r²SCAN+SOC single point with band energies (20 atoms, 3×3×3 k-mesh, with a search for the band edges over many further k-points): 71 s on 16 vCPUs (AMD EPYC).", "r²SCAN+SOC single point with independent-particle optics (20 atoms, 4×4×4 k-mesh, 24×24×24 k-mesh for the optics, 214 empty bands): 87 min on 32 vCPUs (Intel Xeon).", "r²SCAN single point with independent-particle optics (20 atoms, 4×4×4 k-mesh, 24×24×24 k-mesh for the optics, 107 empty bands): 4.4 min on 16 vCPUs (AMD EPYC).", "r²SCAN single point with independent-particle optics (20 atoms, 4×4×4 k-mesh, 107 empty bands): 2.6 min on 4 vCPUs (AMD EPYC).", "Together these used 48 vCPU-hours."]}}